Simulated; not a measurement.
{"formula": "Ca2Au3Ga", "space_group": "Pmm2", "property": "plasma frequency and Fermi velocity", "method": {"name": "r²SCAN", "program": "The DFT code and BoltzTraP2 26.3.1", "known_error": "In our tests on 28 metals, its plasma frequencies missed the measured ones by 13% in the median and were mostly too high, most of all in the magnets Fe and FeSn, at 1.7 and 2.6 times the measured."}, "notes": ["BoltzTraP2 interpolated the bands from 1760 irreducible k-points. The sums over the Fermi surface are at 300 K, without spin–orbit coupling. The plasma frequency is Drude's, unscreened. All electrons are taken to have one mean free path λ, which isn't calculated. Correlations that make electrons heavier are left out."], "caution": "The crystal's structure or ground state is in some doubt; see the notes after the results.", "structure": {"cell": {"a": 3.658, "b": 4.564, "c": 8.003}, "sites": [["Ca", "1a", 0, 0, 0], ["Ca", "1b", 0, 0.5, 0.4739], ["Au", "1c", 0.5, 0, 0.3277], ["Au", "1c", 0.5, 0, 0.6737], ["Au", "1d", 0.5, 0.5, 0.1304], ["Ga", "1d", 0.5, 0.5, 0.8107]], "relaxed_in": "r²SCAN", "starting_structure": "a calculated one from the Alexandria database"}, "values": {"plasma_frequency_eV": 4.87, "rms_fermi_velocity_1e5_m_per_s": 6.33, "resistivity_times_mean_free_path_1e-16_ohm_m2": 15.1, "lowest_plasma_frequency_eV": 4.21, "highest_plasma_frequency_eV": 5.62, "resistivity_times_mean_free_path_along_best_axis_1e-16_ohm_m2": 10.6, "resistivity_times_mean_free_path_along_worst_axis_1e-16_ohm_m2": 22.7}, "ground_state": {"method": "r²SCAN", "program": "dft", "energy_above_hull_meV_per_atom": 17, "magnetic_order": "none"}, "notes_on_the_results": {"notes": ["The plasma frequency is 5.62 eV along b, 4.69 along a and 4.21 along c, with a root mean square of 4.87. On their own k-mesh, these sums have 0.50 states per eV and atom at the Fermi level.", "The resistivity times λ is 10.6 × 10⁻¹⁶ Ω m² along b, 16.6 along a and 22.7 along c, with a harmonic mean of 15.1.", "The remaining notes are on the crystal's structure and ground state.", "Another structure of this formula, one built by analogy with a form of Ca₂Au₃Zn, in space group Cm, lies 15 meV per atom below the crystal."]}, "run_times": {"this_property": ["r²SCAN single point with band energies (6 atoms, 336 k-points, bands at 100 k-points): 26 s on 4 vCPUs (AMD EPYC).", "r²SCAN single point with band energies, 7 runs (6 atoms, 336 k-points): from 11 s (bands at 270 k-points) to 21 s (bands at 320 k-points) on 16 vCPUs (AMD EPYC), summing to 2.1 min.", "BoltzTraP2, band interpolation and Boltzmann transport, 4 runs (6 atoms, 5 bands): from 11 s (652 irreducible k-points) to 26 s (1,760 irreducible k-points) on 4 vCPUs (Intel Xeon), summing to 64 s.", "Together these used 40 vCPU-minutes."]}}